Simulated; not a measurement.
{"material": "amorphous AlBO₃ on InGaAs₂", "family": "amorphous insulators on silicon, germanium and other cubic channels", "design": {"channel": "InGaAs2", "host": "Al", "guest": "B", "share": 0.5, "nitrogen": 0}, "what": "one periodic stack of amorphous AlBO₃ and InGaAs₂(001), with two interfaces", "formula": "Al35Ga24In24As40B35O117", "method": "A stack is periodic, with two abrupt interfaces on InGaAs₂(001), and has no native oxide, interlayer, hydrogen or fixed charge. Both of the channel's faces end in Ga and In. The insulator has just enough extra anions to take the electrons of the faces' cut bonds. The channel is an unstrained, ordered cell of eight atoms, and not a random alloy. The insulator was melted and quenched between the faces by the learned potential PET-MAD, with every mass set to 25 u, under restraints that keep the channel whole, its back bonds free of anions, the anions apart and the film unpolarised. Then r²SCAN relaxed it for up to about eight steps at one k-point, with the channel's inner planes held, and lined up the two sides by the potentials at their atoms. The insulator's edges are medians over 6 cells of the glass alone, which PET-MAD quenched and r²SCAN relaxed. They are from PBE0 with 1/ε∞ of exact exchange, in one snapshot of PET-MAD's zero-point and 300 K vibrations. The channel's edges are HSE06's at r²SCAN's lattice, with the valence edge raised as spin–orbit coupling raises r²SCAN's. The code is our DFT code, but for the channel's lattice and spin–orbit shift and the glass's ε∞, which are VASP's.", "check_against_measurements": {"summary": "This method failed its check, against internal photoemission from one group on 12 channels and photoemission from seven groups on silicon. Between channels, a change in the insulator's conduction edge over the channel's valence edge was 0.68 eV off (root mean square), where 0.5 was allowed and predicting no change gives 0.70. A change of insulator was 0.69 eV off for electrons, against 0.64, and 0.87 for holes, against 0.92. Without silica, both were about twice as far off as predicting no change. Against internal photoemission, the conduction edges of insulators other than silica lay 0.5 eV too low on silicon, on average, and 0.5 eV too high on germanium. Barriers for holes were 0.7 eV too high on average, and Al₂O₃'s and HfO₂'s on silicon 0.9 to 2.3 eV too high. Nine of the alloy channels weren't compared, SiGe among them. The channel's gap, which the barrier for electrons subtracts, is unchecked, as are the density, the permittivity and the bonds.", "properties": {}}, "caveats": ["The potential feels no long-range field, and it sets where the ions near the interface end up, and so the interface's dipole. Melting eight pairs again in r²SCAN moved their mean barriers by up to 0.7 eV, and the standard errors leave that out.", "A stack has a gap if r²SCAN gives it over 0.3 eV at its one k-point. The others are averaged in, and the mean is unsound if they are the majority.", "By our own rule, a cell is partly crystallised if its cations' strongest Bragg peak is over half a perfect crystal's. Glassy ones have 0.15 to 0.4 of it, and some lie between.", "The hybrid's gaps of these glasses can miss those of real films by about 2 eV either way. Silica's is 9.9 eV against a measured 8.9 (Afanas'ev and Stesmans, 2000)."], "against_photoemission": "This very pair wasn't compared. In the check's Al₂O₃ on InGaAs₂, the insulator's conduction edge over the channel's valence edge is 0.27 eV below one group's measured value, and the barrier for holes is 1.33 eV above what follows from that group's gap of the insulator. This design may miss by another amount.", "this_stack": {"electron_barrier_ev": 5.28, "hole_barrier_ev": 2.679, "r2scan_gap_at_one_k_point_ev": 1.239}, "mean_of_all_stacks": {"electron_barrier_ev": 4.162, "hole_barrier_ev": 3.797, "percent_with_a_gap": 100.0}, "partly_crystallised": false, "strongest_bragg_peak_of_the_cations": 0.164, "mean_atom_of_the_channel_faces": {"bonds_to_insulator_anions": 2.188, "bonds_to_insulator_cations": 0.375, "bonds_along_the_face": 0.0, "share_with_under_four_bonds": 0.062}, "largest_force_left_ev_angstrom": 0.055, "quench_ps": 14.1, "structure_from_learned_potential": {"lattice_angstrom": [[11.782, 0.0, 0.0], [0.0, 11.782, 0.0], [0.0, 0.0, 34.681]], "sites_fractional": [["Ga", 0.0135, 0.0051, 0.4153], ["In", 0.2003, 0.2162, 0.4366], ["Ga", 0.0153, 0.508, 0.417], ["In", 0.2473, 0.721, 0.422], ["Ga", 0.5018, 0.0072, 0.4113], ["In", 0.8011, 0.2775, 0.4318], ["Ga", 0.5617, 0.5412, 0.4275], ["In", 0.7866, 0.7716, 0.4209], ["As", 0.1289, 0.3674, 0.3822], ["As", 0.3666, 0.1401, 0.3852], ["As", 0.1329, 0.8714, 0.3807], ["As", 0.4063, 0.623, 0.3839], ["As", 0.634, 0.3762, 0.3885], ["As", 0.8976, 0.1425, 0.38], ["As", 0.624, 0.8757, 0.3789], ["As", 0.8966, 0.6335, 0.3778], ["Ga", 0.0092, 0.2602, 0.3375], ["In", 0.2561, 0.0061, 0.3384], ["Ga", 0.0086, 0.757, 0.3374], ["In", 0.2599, 0.5027, 0.3409], ["Ga", 0.5043, 0.259, 0.3424], ["In", 0.7576, 0.0116, 0.3397], ["Ga", 0.5032, 0.7534, 0.3387], ["In", 0.7525, 0.5015, 0.3403], ["As", 0.1151, 0.125, 0.2972], ["As", 0.385, 0.375, 0.2972], ["As", 0.1151, 0.625, 0.2972], ["As", 0.385, 0.875, 0.2972], ["As", 0.6151, 0.125, 0.2972], ["As", 0.885, 0.375, 0.2972], ["As", 0.6151, 0.625, 0.2972], ["As", 0.885, 0.875, 0.2972], ["Ga", 0.0, 0.0, 0.2548], ["In", 0.25, 0.25, 0.2548], ["Ga", 0.0, 0.5, 0.2548], ["In", 0.25, 0.75, 0.2548], ["Ga", 0.5, 0.0, 0.2548], ["In", 0.75, 0.25, 0.2548], ["Ga", 0.5, 0.5, 0.2548], ["In", 0.75, 0.75, 0.2548], ["As", 0.1151, 0.375, 0.2123], ["As", 0.385, 0.125, 0.2123], ["As", 0.1151, 0.875, 0.2123], ["As", 0.385, 0.625, 0.2123], ["As", 0.6151, 0.375, 0.2123], ["As", 0.885, 0.125, 0.2123], ["As", 0.6151, 0.875, 0.2123], ["As", 0.885, 0.625, 0.2123], ["Ga", 0.0, 0.25, 0.1699], ["In", 0.25, 0.0, 0.1699], ["Ga", 0.0, 0.75, 0.1699], ["In", 0.25, 0.5, 0.1699], ["Ga", 0.5, 0.25, 0.1699], ["In", 0.75, 0.0, 0.1699], ["Ga", 0.5, 0.75, 0.1699], ["In", 0.75, 0.5, 0.1699], ["As", 0.1151, 0.125, 0.1274], ["As", 0.385, 0.375, 0.1274], ["As", 0.1151, 0.625, 0.1274], ["As", 0.385, 0.875, 0.1274], ["As", 0.6151, 0.125, 0.1274], ["As", 0.885, 0.375, 0.1274], ["As", 0.6151, 0.625, 0.1274], ["As", 0.885, 0.875, 0.1274], ["Ga", 0.0021, 0.0001, 0.0851], ["In", 0.2491, 0.254, 0.0843], ["Ga", 0.9947, 0.5076, 0.0879], ["In", 0.2484, 0.753, 0.0867], ["Ga", 0.4952, 0.0046, 0.0863], ["In", 0.7546, 0.2445, 0.0863], ["Ga", 0.5007, 0.4966, 0.0857], ["In", 0.7501, 0.7494, 0.0866], ["As", 0.1225, 0.4045, 0.0465], ["As", 0.3813, 0.1241, 0.0414], ["As", 0.123, 0.8816, 0.0441], ["As", 0.384, 0.6288, 0.0456], ["As", 0.6158, 0.3641, 0.0453], ["As", 0.8909, 0.1279, 0.0416], ["As", 0.6194, 0.8821, 0.0471], ["As", 0.8826, 0.6261, 0.0434], ["Ga", 0.9922, 0.2922, 0.0109], ["In", 0.2386, 0.0143, 0.9953], ["Ga", 0.0052, 0.7527, 0.0058], ["In", 0.243, 0.5361, 0.9972], ["Ga", 0.5286, 0.2166, 0.0018], ["In", 0.7527, 0.9951, 0.0003], ["Ga", 0.4859, 0.7726, 0.009], ["In", 0.7528, 0.4866, 0.0055], ["O", 0.1086, 0.6588, 0.9769], ["B", 0.5608, 0.3183, 0.8608], ["B", 0.1557, 0.6666, 0.9397], ["O", 0.9366, 0.1827, 0.6303], ["O", 0.7685, 0.3971, 0.6148], ["O", 0.3511, 0.6574, 0.8561], ["O", 0.3053, 0.7875, 0.5851], ["Al", 0.2611, 0.8979, 0.6157], ["O", 0.2704, 0.2021, 0.8232], ["Al", 0.6323, 0.7402, 0.4839], ["B", 0.7805, 0.6229, 0.5314], ["O", 0.5087, 0.5876, 0.9116], ["O", 0.1144, 0.3962, 0.8223], ["O", 0.2183, 0.976, 0.795], ["O", 0.711, 0.2099, 0.6631], ["Al", 0.7597, 0.5871, 0.92], ["B", 0.4336, 0.0517, 0.6531], ["B", 0.434, 0.7052, 0.8322], ["O", 0.3367, 0.9178, 0.5167], ["O", 0.1178, 0.7336, 0.9117], ["O", 0.3296, 0.4605, 0.4831], ["O", 0.2507, 0.5872, 0.6396], ["O", 0.1125, 0.6077, 0.443], ["O", 0.4911, 0.0946, 0.6826], ["O", 0.0013, 0.1725, 0.9203], ["O", 0.2831, 0.1444, 0.9483], ["O", 0.1921, 0.031, 0.7097], ["O", 0.2689, 0.1698, 0.7456], ["Al", 0.2892, 0.0108, 0.7485], ["O", 0.6331, 0.507, 0.5717], ["O", 0.2465, 0.7839, 0.6571], ["O", 0.1541, 0.241, 0.6189], ["Al", 0.3686, 0.6516, 0.9046], ["B", 0.2142, 0.3057, 0.5951], ["O", 0.047, 0.9264, 0.5179], ["Al", 0.8068, 0.9756, 0.4695], ["O", 0.5118, 0.0626, 0.4596], ["B", 0.3378, 0.8525, 0.9493], ["Al", 0.7736, 0.1893, 0.5279], ["O", 0.7102, 0.068, 0.4446], ["O", 0.0683, 0.1713, 0.5363], ["O", 0.2942, 0.0769, 0.8842], ["O", 0.0899, 0.1354, 0.8485], ["O", 0.3744, 0.8646, 0.9871], ["B", 0.504, 0.1022, 0.7904], ["O", 0.8438, 0.0766, 0.8722], ["O", 0.2546, 0.6018, 0.9365], ["B", 0.7812, 0.0528, 0.9033], ["O", 0.1592, 0.5055, 0.513], ["B", 0.5825, 0.7596, 0.7117], ["O", 0.832, 0.344, 0.9156], ["O", 0.6837, 0.2902, 0.854], ["Al", 0.6372, 0.3707, 0.5908], ["O", 0.2567, 0.4126, 0.6046], ["B", 0.3008, 0.0066, 0.5357], ["Al", 0.7729, 0.5503, 0.6047], ["O", 0.3848, 0.7876, 0.9227], ["O", 0.6617, 0.652, 0.4429], ["B", 0.0631, 0.4893, 0.5408], ["Al", 0.076, 0.6521, 0.8017], ["Al", 0.5675, 0.2218, 0.6689], ["B", 0.1869, 0.1451, 0.7148], ["O", 0.7238, 0.5233, 0.8755], ["O", 0.98, 0.4209, 0.5299], ["O", 0.9611, 0.6748, 0.7683], ["O", 0.9139, 0.8524, 0.9796], ["O", 0.4538, 0.1257, 0.5515], ["O", 0.521, 0.4215, 0.8554], ["Al", 0.4578, 0.8629, 0.7688], ["O", 0.2343, 0.9085, 0.9427], ["O", 0.1024, 0.2476, 0.9727], ["B", 0.1962, 0.4522, 0.7932], ["O", 0.0818, 0.6975, 0.6319], ["O", 0.8799, 0.5269, 0.9413], ["O", 0.618, 0.1044, 0.9793], ["O", 0.508, 0.2231, 0.8719], ["O", 0.4357, 0.0154, 0.7748], ["O", 0.6774, 0.6889, 0.5309], ["B", 0.5488, 0.5705, 0.951], ["Al", 0.9574, 0.9564, 0.9481], ["O", 0.0404, 0.7237, 0.5145], ["B", 0.2066, 0.4813, 0.6315], ["Al", 0.1521, 0.8719, 0.9003], ["O", 0.2396, 0.2653, 0.5585], ["B", 0.1814, 0.1812, 0.5394], ["O", 0.4931, 0.3087, 0.9612], ["O", 0.268, 0.7197, 0.4825], ["O", 0.9226, 0.3873, 0.8439], ["O", 0.48, 0.6997, 0.6095], ["O", 0.191, 0.3215, 0.8962], ["Al", 0.3579, 0.8343, 0.686], ["B", 0.0101, 0.4563, 0.8352], ["O", 0.4759, 0.2117, 0.7845], ["B", 0.62, 0.0856, 0.4689], ["O", 0.8452, 0.6258, 0.5645], ["O", 0.9029, 0.9166, 0.4366], ["O", 0.9971, 0.8165, 0.5732], ["O", 0.6423, 0.1295, 0.5048], ["O", 0.122, 0.9396, 0.61], ["Al", 0.9898, 0.0856, 0.88], ["Al", 0.7946, 0.3855, 0.8685], ["O", 0.9034, 0.5762, 0.6293], ["O", 0.5318, 0.5204, 0.6576], ["O", 0.4456, 0.1116, 0.619], ["O", 0.5246, 0.483, 0.4735], ["O", 0.7378, 0.845, 0.4761], ["Al", 0.5755, 0.5531, 0.8643], ["O", 0.0236, 0.9498, 0.9028], ["O", 0.4555, 0.3109, 0.5002], ["O", 0.4991, 0.7897, 0.4763], ["B", 0.1901, 0.6871, 0.6423], ["O", 0.5922, 0.0694, 0.814], ["O", 0.7211, 0.7293, 0.924], ["O", 0.8052, 0.5579, 0.5011], ["Al", 0.8763, 0.4294, 0.4951], ["O", 0.1212, 0.2233, 0.6986], ["O", 0.0795, 0.0914, 0.4553], ["Al", 0.3858, 0.7833, 0.5065], ["O", 0.8687, 0.0734, 0.5015], ["O", 0.3168, 0.0106, 0.5783], ["B", 0.9626, 0.626, 0.7361], ["O", 0.8815, 0.367, 0.982], ["O", 0.2435, 0.096, 0.5199], ["B", 0.2251, 0.4207, 0.4922], ["O", 0.4625, 0.5095, 0.972], ["O", 0.4839, 0.7573, 0.6854], ["B", 0.5234, 0.4088, 0.6607], ["Al", 0.5751, 0.6603, 0.654], ["Al", 0.9782, 0.4957, 0.6624], ["O", 0.9712, 0.5712, 0.7057], ["O", 0.8224, 0.0195, 0.9391], ["O", 0.54, 0.3344, 0.6274], ["Al", 0.1655, 0.2741, 0.8503], ["B", 0.0523, 0.155, 0.9534], ["O", 0.3437, 0.874, 0.7339], ["O", 0.0544, 0.0518, 0.9724], ["O", 0.6244, 0.8862, 0.9534], ["B", 0.871, 0.4097, 0.9436], ["O", 0.0123, 0.5694, 0.8378], ["Al", 0.536, 0.2197, 0.5271], ["O", 0.1669, 0.5546, 0.7811], ["O", 0.3667, 0.9532, 0.6522], ["O", 0.3074, 0.3843, 0.9683], ["B", 0.4392, 0.4151, 0.4855], ["Al", 0.2281, 0.0644, 0.8395], ["O", 0.1771, 0.3237, 0.4817], ["Al", 0.0216, 0.0667, 0.5045], ["Al", 0.0579, 0.2678, 0.656], ["Al", 0.5864, 0.6484, 0.5734], ["O", 0.6641, 0.6993, 0.6948], ["O", 0.6609, 0.5242, 0.9537], ["O", 0.1143, 0.4422, 0.6521], ["B", 0.91, 0.1187, 0.5974], ["O", 0.6802, 0.6647, 0.616], ["O", 0.5115, 0.3424, 0.6924], ["B", 0.639, 0.773, 0.9463], ["O", 0.2871, 0.3935, 0.7838], ["O", 0.1953, 0.91, 0.8544], ["O", 0.932, 0.3551, 0.6695], ["B", 0.3416, 0.0856, 0.9183], ["O", 0.9383, 0.0053, 0.5922], ["O", 0.8019, 0.2983, 0.4926], ["Al", 0.8223, 0.2825, 0.6441], ["O", 0.65, 0.2725, 0.5538], ["O", 0.8381, 0.1688, 0.5725], ["O", 0.5647, 0.6981, 0.9679], ["O", 0.4371, 0.0311, 0.9295], ["Al", 0.9862, 0.6581, 0.5941], ["O", 0.4072, 0.7928, 0.8089], ["O", 0.6639, 0.0626, 0.8986], ["Al", 0.2264, 0.2824, 0.9413], ["Al", 0.3357, 0.2559, 0.7807], ["Al", 0.576, 0.0215, 0.9389], ["B", 0.4259, 0.3991, 0.9657], ["B", 0.0286, 0.824, 0.5331], ["B", 0.022, 0.9267, 0.5938], ["B", 0.4077, 0.0866, 0.5833], ["Al", 0.1425, 0.6454, 0.4916], ["O", 0.5432, 0.6649, 0.8354], ["B", 0.1842, 0.8783, 0.8155], ["O", 0.0726, 0.5574, 0.5709], ["O", 0.4453, 0.6997, 0.5459], ["O", 0.1336, 0.7853, 0.8046], ["O", 0.9161, 0.4224, 0.4457], ["Al", 0.6234, 0.1424, 0.8551], ["O", 0.576, 0.8135, 0.7456], ["B", 0.4015, 0.7294, 0.5824]]}, "structure_after_r2scan": {"lattice_angstrom": [[11.782, 0.0, 0.0], [0.0, 11.782, 0.0], [0.0, 0.0, 34.681]], "sites_fractional": [["Ga", 0.003, 0.9901, 0.4152], ["In", 0.196, 0.1929, 0.4397], ["Ga", 0.0079, 0.49, 0.417], ["In", 0.2384, 0.7059, 0.423], ["Ga", 0.4974, 0.994, 0.4095], ["In", 0.7921, 0.2626, 0.431], ["Ga", 0.5494, 0.5254, 0.4268], ["In", 0.7768, 0.7521, 0.4208], ["As", 0.1269, 0.3526, 0.3836], ["As", 0.3654, 0.1339, 0.3855], ["As", 0.1288, 0.8612, 0.3815], ["As", 0.3989, 0.6154, 0.3832], ["As", 0.6291, 0.3658, 0.3874], ["As", 0.8927, 0.1327, 0.3795], ["As", 0.6202, 0.8623, 0.3782], ["As", 0.8944, 0.622, 0.3777], ["Ga", 0.0049, 0.255, 0.338], ["In", 0.251, 0.0004, 0.3394], ["Ga", 0.0036, 0.7516, 0.338], ["In", 0.2518, 0.4941, 0.3418], ["Ga", 0.5019, 0.2552, 0.3421], ["In", 0.7509, 0.0039, 0.3403], ["Ga", 0.4964, 0.7466, 0.3383], ["In", 0.7473, 0.4953, 0.3405], ["As", 0.1151, 0.125, 0.2972], ["As", 0.385, 0.375, 0.2972], ["As", 0.1151, 0.625, 0.2972], ["As", 0.385, 0.875, 0.2972], ["As", 0.6151, 0.125, 0.2972], ["As", 0.885, 0.375, 0.2972], ["As", 0.6151, 0.625, 0.2972], ["As", 0.885, 0.875, 0.2972], ["Ga", 0.0, 0.0, 0.2548], ["In", 0.25, 0.25, 0.2548], ["Ga", 0.0, 0.5, 0.2548], ["In", 0.25, 0.75, 0.2548], ["Ga", 0.5, 0.0, 0.2548], ["In", 0.75, 0.25, 0.2548], ["Ga", 0.5, 0.5, 0.2548], ["In", 0.75, 0.75, 0.2548], ["As", 0.1151, 0.375, 0.2123], ["As", 0.385, 0.125, 0.2123], ["As", 0.1151, 0.875, 0.2123], ["As", 0.385, 0.625, 0.2123], ["As", 0.6151, 0.375, 0.2123], ["As", 0.885, 0.125, 0.2123], ["As", 0.6151, 0.875, 0.2123], ["As", 0.885, 0.625, 0.2123], ["Ga", 0.0, 0.25, 0.1699], ["In", 0.25, 0.0, 0.1699], ["Ga", 0.0, 0.75, 0.1699], ["In", 0.25, 0.5, 0.1699], ["Ga", 0.5, 0.25, 0.1699], ["In", 0.75, 0.0, 0.1699], ["Ga", 0.5, 0.75, 0.1699], ["In", 0.75, 0.5, 0.1699], ["As", 0.1151, 0.125, 0.1274], ["As", 0.385, 0.375, 0.1274], ["As", 0.1151, 0.625, 0.1274], ["As", 0.385, 0.875, 0.1274], ["As", 0.6151, 0.125, 0.1274], ["As", 0.885, 0.375, 0.1274], ["As", 0.6151, 0.625, 0.1274], ["As", 0.885, 0.875, 0.1274], ["Ga", 0.0, 0.0012, 0.0842], ["In", 0.2491, 0.2533, 0.0834], ["Ga", 0.995, 0.5066, 0.0869], ["In", 0.2466, 0.7546, 0.0859], ["Ga", 0.4935, 0.0051, 0.0851], ["In", 0.7519, 0.247, 0.0853], ["Ga", 0.4995, 0.4969, 0.0849], ["In", 0.7481, 0.7509, 0.0858], ["As", 0.1201, 0.4015, 0.0445], ["As", 0.3759, 0.1207, 0.0391], ["As", 0.1189, 0.8814, 0.0426], ["As", 0.3788, 0.6256, 0.0445], ["As", 0.6104, 0.3633, 0.043], ["As", 0.8859, 0.1265, 0.0402], ["As", 0.6131, 0.879, 0.045], ["As", 0.8782, 0.6232, 0.0426], ["Ga", 0.9874, 0.289, 0.009], ["In", 0.233, 0.0102, 0.9914], ["Ga", 0.9992, 0.7506, 0.005], ["In", 0.2396, 0.532, 0.9949], ["Ga", 0.5232, 0.214, 0.9993], ["In", 0.7457, 0.994, 0.9986], ["Ga", 0.4771, 0.7697, 0.0067], ["In", 0.7495, 0.4851, 0.0029], ["O", 0.1013, 0.655, 0.9762], ["B", 0.5483, 0.3078, 0.8592], ["B", 0.1441, 0.6611, 0.9386], ["O", 0.907, 0.1512, 0.6308], ["O", 0.743, 0.3707, 0.6145], ["O", 0.3374, 0.6449, 0.8541], ["O", 0.283, 0.7621, 0.5836], ["Al", 0.2384, 0.8707, 0.615], ["O", 0.2561, 0.1937, 0.8193], ["Al", 0.6188, 0.7218, 0.4836], ["B", 0.762, 0.601, 0.5317], ["O", 0.4973, 0.5789, 0.9098], ["O", 0.1006, 0.3876, 0.8174], ["O", 0.2096, 0.9656, 0.7925], ["O", 0.6779, 0.1791, 0.6594], ["Al", 0.7476, 0.58, 0.9176], ["B", 0.4101, 0.0224, 0.6526], ["B", 0.4206, 0.694, 0.8307], ["O", 0.3232, 0.9012, 0.5149], ["O", 0.1025, 0.7252, 0.9104], ["O", 0.3165, 0.4402, 0.4844], ["O", 0.2199, 0.5618, 0.6414], ["O", 0.1044, 0.5909, 0.4426], ["O", 0.4619, 0.0658, 0.6831], ["O", 0.9922, 0.1657, 0.9179], ["O", 0.2696, 0.1376, 0.9434], ["O", 0.1798, 0.0104, 0.7072], ["O", 0.2543, 0.1527, 0.742], ["Al", 0.2801, 0.9957, 0.7457], ["O", 0.6121, 0.4841, 0.571], ["O", 0.2236, 0.7592, 0.6568], ["O", 0.1198, 0.2165, 0.6186], ["Al", 0.3568, 0.6427, 0.9026], ["B", 0.1866, 0.2809, 0.597], ["O", 0.025, 0.9041, 0.5171], ["Al", 0.7915, 0.9582, 0.4678], ["O", 0.4949, 0.0359, 0.4595], ["B", 0.3269, 0.8447, 0.9464], ["Al", 0.7561, 0.17, 0.5269], ["O", 0.6909, 0.0482, 0.4431], ["O", 0.0489, 0.1493, 0.5369], ["O", 0.2902, 0.0637, 0.8796], ["O", 0.0782, 0.1277, 0.8461], ["O", 0.3639, 0.8587, 0.9842], ["B", 0.4915, 0.0894, 0.7877], ["O", 0.8325, 0.0701, 0.8704], ["O", 0.2428, 0.5957, 0.9347], ["B", 0.7701, 0.0464, 0.9016], ["O", 0.1448, 0.4869, 0.5136], ["B", 0.5613, 0.7293, 0.711], ["O", 0.8233, 0.3374, 0.9132], ["O", 0.6717, 0.2805, 0.8522], ["Al", 0.6128, 0.347, 0.5897], ["O", 0.228, 0.387, 0.6074], ["B", 0.2837, 0.9862, 0.5352], ["Al", 0.7486, 0.5247, 0.6051], ["O", 0.3743, 0.7788, 0.9201], ["O", 0.6502, 0.635, 0.4421], ["B", 0.0469, 0.4705, 0.5411], ["Al", 0.0653, 0.6436, 0.7952], ["Al", 0.5348, 0.1923, 0.6656], ["B", 0.1687, 0.1238, 0.7132], ["O", 0.7112, 0.5139, 0.8735], ["O", 0.966, 0.4006, 0.5292], ["O", 0.9521, 0.6741, 0.7616], ["O", 0.9073, 0.8486, 0.9784], ["O", 0.4361, 0.1049, 0.5515], ["O", 0.5076, 0.4108, 0.854], ["Al", 0.445, 0.8475, 0.767], ["O", 0.2234, 0.9005, 0.9394], ["O", 0.0933, 0.2461, 0.9693], ["B", 0.1789, 0.4398, 0.7868], ["O", 0.0547, 0.6778, 0.633], ["O", 0.8675, 0.5205, 0.9394], ["O", 0.6098, 0.0994, 0.9771], ["O", 0.4957, 0.2114, 0.8693], ["O", 0.427, 0.0003, 0.7713], ["O", 0.6595, 0.6671, 0.5307], ["B", 0.538, 0.5646, 0.9494], ["Al", 0.9487, 0.9532, 0.947], ["O", 0.0219, 0.7024, 0.5125], ["B", 0.1757, 0.4558, 0.6341], ["Al", 0.1378, 0.8622, 0.8978], ["O", 0.2201, 0.2402, 0.5609], ["B", 0.1617, 0.1586, 0.5409], ["O", 0.4851, 0.3035, 0.9585], ["O", 0.2546, 0.7013, 0.4832], ["O", 0.91, 0.3805, 0.8408], ["O", 0.4539, 0.6683, 0.6094], ["O", 0.1815, 0.3155, 0.8919], ["Al", 0.337, 0.8081, 0.6854], ["B", 0.997, 0.4486, 0.8304], ["O", 0.4601, 0.1976, 0.7808], ["B", 0.6026, 0.0621, 0.4687], ["O", 0.8241, 0.6011, 0.5654], ["O", 0.8864, 0.9031, 0.4334], ["O", 0.9765, 0.791, 0.5721], ["O", 0.6259, 0.1059, 0.5044], ["O", 0.1013, 0.916, 0.6079], ["Al", 0.9788, 0.0782, 0.8779], ["Al", 0.783, 0.3767, 0.8662], ["O", 0.8794, 0.5476, 0.6298], ["O", 0.5035, 0.4917, 0.6566], ["O", 0.4275, 0.0848, 0.6191], ["O", 0.5102, 0.4569, 0.4708], ["O", 0.7249, 0.8266, 0.4756], ["Al", 0.5625, 0.5423, 0.8626], ["O", 0.0119, 0.9437, 0.9013], ["O", 0.4398, 0.2835, 0.4966], ["O", 0.4845, 0.7674, 0.475], ["B", 0.1623, 0.6632, 0.6436], ["O", 0.5802, 0.0596, 0.8116], ["O", 0.7096, 0.722, 0.9219], ["O", 0.7896, 0.5392, 0.5008], ["Al", 0.8619, 0.4116, 0.4948], ["O", 0.0945, 0.1975, 0.6987], ["O", 0.0669, 0.073, 0.4558], ["Al", 0.3729, 0.7663, 0.5062], ["O", 0.853, 0.0569, 0.4992], ["O", 0.299, 0.9871, 0.5774], ["B", 0.9331, 0.6075, 0.7341], ["O", 0.8738, 0.3612, 0.9799], ["O", 0.2241, 0.0753, 0.52], ["B", 0.2109, 0.4018, 0.4933], ["O", 0.4513, 0.5036, 0.9706], ["O", 0.4625, 0.7304, 0.6844], ["B", 0.4928, 0.3802, 0.6587], ["Al", 0.5487, 0.6306, 0.6538], ["Al", 0.9446, 0.4646, 0.6646], ["O", 0.9202, 0.5345, 0.7085], ["O", 0.8127, 0.0151, 0.9375], ["O", 0.5118, 0.3086, 0.6247], ["Al", 0.1528, 0.2671, 0.8463], ["B", 0.0429, 0.1513, 0.9512], ["O", 0.3295, 0.8554, 0.7326], ["O", 0.0458, 0.0492, 0.9707], ["O", 0.6122, 0.879, 0.9514], ["B", 0.8614, 0.4028, 0.9414], ["O", 0.9981, 0.562, 0.8309], ["Al", 0.5178, 0.1963, 0.5261], ["O", 0.1482, 0.541, 0.7734], ["O", 0.3464, 0.9234, 0.6502], ["O", 0.2981, 0.3779, 0.9647], ["B", 0.4245, 0.391, 0.484], ["Al", 0.2155, 0.0558, 0.8365], ["O", 0.1618, 0.3059, 0.482], ["Al", 0.0048, 0.0455, 0.5047], ["Al", 0.0269, 0.2386, 0.6566], ["Al", 0.565, 0.6258, 0.5732], ["O", 0.6392, 0.6625, 0.695], ["O", 0.6501, 0.5179, 0.952], ["O", 0.0822, 0.4176, 0.6539], ["B", 0.8842, 0.0899, 0.5972], ["O", 0.6559, 0.6398, 0.6163], ["O", 0.4772, 0.311, 0.6896], ["B", 0.6279, 0.7662, 0.9442], ["O", 0.2683, 0.3797, 0.7763], ["O", 0.1761, 0.9002, 0.8514], ["O", 0.9004, 0.3232, 0.6698], ["B", 0.3318, 0.0769, 0.9144], ["O", 0.9144, 0.9772, 0.5915], ["O", 0.7875, 0.28, 0.4916], ["Al", 0.7925, 0.252, 0.6433], ["O", 0.6314, 0.2533, 0.5517], ["O", 0.8155, 0.1416, 0.5715], ["O", 0.5533, 0.6914, 0.9658], ["O", 0.426, 0.0241, 0.928], ["Al", 0.9626, 0.6326, 0.5955], ["O", 0.3936, 0.783, 0.8078], ["O", 0.6528, 0.0546, 0.8967], ["Al", 0.2163, 0.2776, 0.9372], ["Al", 0.3203, 0.2429, 0.7761], ["Al", 0.5652, 0.0148, 0.9373], ["B", 0.4166, 0.3929, 0.9633], ["B", 0.0082, 0.8007, 0.5322], ["B", 0.9999, 0.9004, 0.5928], ["B", 0.3895, 0.0629, 0.5829], ["Al", 0.1292, 0.6264, 0.4919], ["O", 0.5298, 0.6531, 0.8332], ["B", 0.1734, 0.8677, 0.8125], ["O", 0.0535, 0.5385, 0.5712], ["O", 0.431, 0.683, 0.5455], ["O", 0.1283, 0.7734, 0.7998], ["O", 0.9035, 0.4082, 0.4451], ["Al", 0.6124, 0.1325, 0.8527], ["O", 0.5591, 0.7897, 0.7437], ["B", 0.3801, 0.7051, 0.5819]]}, "definitions": "The barrier for holes is the channel's valence edge less the insulator's, and that for electrons is the insulator's conduction edge less the channel's. By our own rule, the glass's valence edge passes over one filled level for every 20 anions, which in oxides usually puts it 0.2 to 0.7 eV under the highest, and with nitrogen can put it further. Its conduction edge passes over up to as many empty levels that are spread over fewer than ten atoms.", "run_times": ["r²SCAN and HSE06 on the channel's crystal in our DFT code (8 atoms): 279 s on 16 vCPUs (AMD EPYC).", "melt, quench and vibrations of the glass with PET-MAD, 6 runs (130 atoms): 977 to 2,703 s each on 4 vCPUs (AMD EPYC, Intel Xeon).", "r²SCAN relaxation of the glass in our DFT code, 6 runs (130 atoms): 220 to 573 s each on 16 vCPUs (AMD EPYC, Intel Xeon).", "levels of the glass in our DFT code, once with HSE06 and twice with dielectric-dependent PBE0, 6 runs (130 atoms): 246 to 554 s each on 16 vCPUs (AMD EPYC, Intel Xeon).", "melt and quench of the insulator on the channel with PET-MAD, 10 runs (275 atoms): 902 to 1,653 s each on 16 vCPUs (AMD EPYC, Intel Xeon).", "r²SCAN relaxation of the stack in our DFT code, 10 runs (275 atoms): 171 to 714 s each on 16 vCPUs (AMD EPYC, Intel Xeon)."]}